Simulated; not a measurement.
{"formula": "AgGa2Br8", "space_group": "C2/m", "property": "refractive index and optical absorption", "method": {"name": "r²SCAN+rVV10 by independent particles, moved to HSE06's gap, without excitons, local fields, phonons or spin–orbit coupling", "program": "dft", "known_error": "We have no test on magnets, and in our tests on 54 other crystals with direct gaps over 1.2 eV, it missed the refractive index measured below the gap by 3% on average."}, "notes": ["The onsets share the error of HSE06's gap. We have no test on such magnets, and in our tests on 44 magnetic insulators of 3d metals HSE06 missed the measured gap by 0.7 eV on average.", "The remaining notes are on the crystal's structure and ground state.", "r²SCAN+rVV10 can choose the wrong magnetic order, or give one to a crystal that really has none."], "caution": "Some of these results are doubtful; see the notes after them.", "structure": {"cell": {"a": 12.192, "b": 9.026, "c": 6.455, "beta": 87.25}, "sites": [["Ag", "2a", 0, 0, 0], ["Ga", "4i", 0.2109, 0, 0.345], ["Br", "4i", 0.2019, 0, 0.704], ["Br", "4i", 0.3885, 0, 0.2164], ["Br", "8j", 0.1036, 0.1987, 0.216]], "relaxed_in": "r²SCAN+rVV10", "starting_structure": "a calculated one from the Alexandria database"}, "values": {"refractive_index_at_long_wavelengths": 2.16, "electronic_permittivity": 4.65, "refractive_index_at_589_nm": 2.07, "refractive_index_at_589_nm_by_polarisation": {"at 8° from a": 1.84, "along b": 2.33, "nearly perpendicular to the ab plane": 2.08}, "birefringence_at_long_wavelengths": 0.465, "birefringence_at_589_nm": 0.495, "abbe_number": null, "onset_of_direct_absorption_at_1_per_μm_eV": 1.2, "onset_above_band_gap_eV": 0.01, "onset_of_direct_absorption_at_10_per_μm_eV": 1.21, "direct_absorption_at_589_nm_per_μm": 20, "efficiency_of_an_ideal_solar_cell_0.5_μm_thick_by_direct_absorption_percent": 31.2}, "ground_state": {"method": "r²SCAN+rVV10", "program": "dft", "energy_above_hull_meV_per_atom": 4, "magnetic_order": "antiferromagnetic"}, "notes_on_the_results": {"notes": ["Every transition is moved up by 0.70 eV, which makes the least direct gap 1.20 eV, as in HSE06. That is also its band gap, to within 0.02 eV.", "The transition across r²SCAN+rVV10's least direct gap is forbidden or nearly so: its Kane energy 2|p|²/m is under 0.01 eV. No transition at that point up to 3.0 eV higher has a mean Kane energy of 1 eV. But absorption is strong just above that gap, so the transition across the least direct gap doesn't describe the edge.", "Some polarisation reaches 1 per μm at 1.20 eV, and at 1.58 eV all of them do, a spread of 0.38 eV. The first polarisation lies at 44° from c and the last at 25° from c, 69° apart. In between, the strongest absorption falls back to 0.05 per μm, at 1.33 eV.", "Up to 8 eV, the mean ε₂, smoothed by 0.1 eV, has peaks of 3.8 at 2.0 eV, 1.1 at 3.0 eV and 1.9 at 5.5 eV.", "Light of 589 nm lies above the direct gap, so the index there is the real part of a complex one, which we haven't tested and which can change fast with the wavelength. The mean index doesn't rise from 656 nm to 486, where it is 2.40 and 1.76, so it has no Abbe number.", "Sunlight (AM1.5G) offers 40.6 mA/cm² above the band gap of 1.19 eV, of which a film 500 nm thick on a mirror, with no reflection at its front, absorbs 38.0. With only the radiative loss of a perfect absorber with that gap, a film's efficiency would be 31.2%. That is as uncertain as the absorption near the edge.", "The shift exceeds the gap that it corrects, so the strength of the absorption near the edge is uncertain. Where that absorption is strong, the index is uncertain too, even at long wavelengths. In a magnet one shift for all transitions is crude, and those within an ion's own shell, which colour many such crystals, are missing. Local fields would lower the index and the absorption most for light polarised perpendicular to its chains.", "The remaining notes are on the crystal's structure and ground state.", "In r²SCAN+rVV10, a gap as narrow as this crystal's is often half the real one, or less."]}, "run_times": {"this_property": ["HSE06 single point with band energies (22 atoms, 16 k-points, bands at 3 k-points, spin-polarised): 86 s on 32 vCPUs (Intel Xeon).", "r²SCAN+rVV10 single point with independent-particle optics (22 atoms, 60 k-points, 30-point k-mesh for the optics, 224 bands, k·p interpolation between the k-points, spin-polarised): 1.9 min on 16 vCPUs (Intel Xeon).", "r²SCAN+rVV10 single point with independent-particle optics (22 atoms, 60 k-points, 1 k-point for the optics, 36 empty bands, spin-polarised): 73 s on 16 vCPUs (Intel Xeon).", "Together these used 96 vCPU-minutes."]}}